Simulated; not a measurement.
{"formula": "BaBe2Ge2O7", "space_group": "Pmn2_1", "property": "electric field gradients and quadrupole couplings", "method": {"name": "r²SCAN", "program": "dft", "known_error": "In our tests on 74 crystals, 83 quadrupole couplings of various elements lay typically 10% from the measured ones, and within 25% four times in five, though small ones can be far off."}, "notes": ["The gradients are for atoms at rest. Vzz is the tensor's principal value of largest size. A coupling is the size of eQVzz/h, for the isotope's tabulated quadrupole moment Q (Stone, IAEA, INDC(NDS)-0833, 2021). A site's number counts its element's sites in the structure's order.", "The remaining notes are on the crystal's structure and ground state.", "The gap in r²SCAN is typically 20 to 30% too narrow, by our tests."], "structure": {"cell": {"a": 11.877, "b": 5.061, "c": 4.728}, "sites": [["Ba", "2a", 0, 0.1841, 0], ["Be", "4b", 0.2495, 0.1652, 0.486], ["Ge", "4b", 0.1324, 0.6669, 0.4733], ["O", "2a", 0, 0.7961, 0.5852], ["O", "4b", 0.1361, 0.3325, 0.5512], ["O", "4b", 0.1359, 0.7153, 0.1094], ["O", "4b", 0.2334, 0.8707, 0.6377]], "relaxed_in": "r²SCAN", "starting_structure": "a guess, made by putting other elements into another crystal's structure, and relaxing or resizing it with learned potentials"}, "values": {"sites": {"Ba": {"Vzz_1e21_V_per_m2": -2.68, "asymmetry": 0.63, "isotope": "137Ba", "quadrupole_coupling_size_MHz": 15.3, "highest_NQR_line_MHz": 8.14}, "Be": {"Vzz_1e21_V_per_m2": -0.21, "asymmetry": 0.54, "isotope": "9Be", "quadrupole_coupling_size_MHz": 0.266, "highest_NQR_line_MHz": 0.14}, "Ge": {"Vzz_1e21_V_per_m2": 6.27, "asymmetry": 0.61, "isotope": "73Ge", "quadrupole_coupling_size_MHz": 29.7, "highest_NQR_line_MHz": 4.8}, "O1": {"Vzz_1e21_V_per_m2": 10.0, "asymmetry": 0.75, "Vzz_axis": "along a", "isotope": "17O", "quadrupole_coupling_size_MHz": 6.19, "highest_NQR_line_MHz": 1.71}, "O2": {"Vzz_1e21_V_per_m2": 9.24, "asymmetry": 0.27, "Vzz_axis": "towards a neighbouring Ge", "isotope": "17O", "quadrupole_coupling_size_MHz": 5.72, "highest_NQR_line_MHz": 1.69}, "O3": {"Vzz_1e21_V_per_m2": 8.78, "asymmetry": 0.28, "Vzz_axis": "towards a neighbouring Ge", "isotope": "17O", "quadrupole_coupling_size_MHz": 5.44, "highest_NQR_line_MHz": 1.61}, "O4": {"Vzz_1e21_V_per_m2": 8.53, "asymmetry": 0.69, "Vzz_axis": "towards a neighbouring Ge", "isotope": "17O", "quadrupole_coupling_size_MHz": 5.28, "highest_NQR_line_MHz": 1.47}}}, "ground_state": {"method": "r²SCAN", "program": "dft", "energy_above_hull_meV_per_atom": 0, "magnetic_order": "none"}, "notes_on_the_results": {"notes": ["By Löwdin's projections, O1's p orbital along the axis of Vzz holds 1.51 electrons, and the two across it 1.77 each on average; O2's p orbital along the axis of Vzz holds 1.52 electrons, and the two across it 1.76 each on average; O3's p orbital along the axis of Vzz holds 1.53 electrons, and the two across it 1.76 each on average. These counts move charge from anions to cations, so they compare only between sites with like neighbours, and to about 0.03 electron. In our tests such counts followed large changes of a gradient, but not always those of about 10%."]}, "run_times": {"this_property": ["r²SCAN single point with electric field gradients (24 atoms, 128 k-points): 21 s on 4 vCPUs (AMD EPYC).", "r²SCAN single point (24 atoms, 128 k-points): 36 s on 4 vCPUs (AMD EPYC).", "Together these used 3.8 vCPU-minutes."]}}